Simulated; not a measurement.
{"formula": "Rb2NbSCl5", "space_group": "I4mm", "property": "relaxed structure and formation energy", "method": {"name": "r²SCAN+rVV10", "program": "dft"}, "notes": ["A learned potential took the relaxation's first steps, and DFT finished it. No distortion of lower symmetry was looked for, except any that an order of spins or orbitals brings, so the crystal may be unstable against one.", "The hull is built from a list of measured and predicted phases of these elements, in the same method. Most of those were relaxed by a learned potential and then loosely by DFT, which in a few left the potential's cell as it was.", "In our tests the cohesive energies of 22 transition metals missed by 0.4 eV per atom on average, and a compound carries its elements' errors in proportion.", "A label such as Cl1 counts that element's sites, in the structure's order.", "The formation energy is relative to bcc Rb, bcc Nb, orthorhombic S₈ and Cl₂ molecules.", "Our list of phases has no other structure of this formula, so none was compared.", "The gap of a halide in r²SCAN+rVV10 is typically 25 to 35% too narrow, by our tests."], "values": {"formation_energy_eV_per_atom": -1.887, "energy_above_hull_meV_per_atom": 0, "cohesive_energy_eV_per_atom": 3.89, "band_gap_eV": 2.05, "gap_is_direct": false, "least_direct_gap_eV": 2.07, "density_g_per_cm3": 3.2, "volume_Å3_per_atom": 27.29, "magnetic_order": "none", "dimensions_of_bonding": 3, "is_polar": true, "nearest_neighbours_Å": {"Nb–S": 2.19, "Nb–Cl": 2.41, "Rb–S": 3.49}, "neighbours": {"Rb": "2 S at 3.49 Å and 10 Cl (2 at 3.49, 4 at 3.51 and 4 at 3.56 Å) [RbS₂Cl₁₀ cuboctahedron]", "Nb": "1 S at 2.19 Å and 5 Cl (4 at 2.41 and 1 at 2.61 Å) [NbSCl₅ octahedron, uneven bonds, angles 84 to 96°]", "S": "1 Nb at 2.19 Å and 4 Rb at 3.49 Å", "Cl1": "1 Nb at 2.61 Å and 4 Rb at 3.49 Å", "Cl2": "1 Nb at 2.41 Å and 4 Rb (2 at 3.51 and 2 at 3.56 Å)"}, "lowest_mixture_of_other_formulas": [{"formula": "Rb2NbCl6", "space_group": "Fm-3m", "share_of_atoms": 0.5, "formation_energy_eV_per_atom": -2.006, "structure_is_from": "the Materials Project"}, {"formula": "Rb5Nb2S4Cl9", "space_group": "Immm", "share_of_atoms": 0.444, "formation_energy_eV_per_atom": -1.811, "structure_is_by_analogy": true}, {"formula": "NbS2Cl2", "space_group": "C2/m", "share_of_atoms": 0.056, "formation_energy_eV_per_atom": -1.283, "structure_is_from": "the Materials Project"}], "energy_above_that_mixture_meV_per_atom": -8}, "structure": {"cell": {"a": 6.968, "c": 10.118}, "sites": [["Rb", "4b", 0, 0.5, 0], ["Nb", "2a", 0, 0, 0.2277], ["S", "2a", 0, 0, 0.011], ["Cl", "2a", 0, 0, 0.4854], ["Cl", "8c", 0.2433, 0.2433, 0.2533]], "relaxed_in": "r²SCAN+rVV10", "before_relaxation": {"source": "a calculated one from the Alexandria database", "space_group": "I4mm", "cell": {"a": 7.211, "c": 10.637}, "sites": [["Rb", "4b", 0, 0.5, 0], ["Nb", "2a", 0, 0, 0.23], ["S", "2a", 0, 0, 0.0216], ["Cl", "2a", 0, 0, 0.4776], ["Cl", "8c", 0.2371, 0.2371, 0.2541]]}}, "notes_on_the_results": {"notes": ["The relaxed crystal is itself among the listed phases, one from Alexandria.", "No moments survive from a start with parallel spins.", "The band gap is indirect, from Γ to the zone-boundary point k = (0, 0, 1). The least direct gap lies at Γ. Here k is in the reciprocal axes of the conventional cell."], "on_the_method": {"known_error": "On compounds with a large volume per atom in our tests, it missed measured formation enthalpies by 0.06 eV per atom and volumes by 1.7% on average. Its competing phases and elements may have used any of our builds. Put on one zero, their energies agreed within 0.13 meV per atom in nine of ten, but about one magnetic run in fifty ended in another state."}}, "run_times": {"relaxation_and_ground_state": ["The learned potential PET-MAD, first guess at the structure, which DFT may not use (9 atoms): 10 s on 4 vCPUs (Intel Xeon).", "r²SCAN+rVV10 single point, 2 runs (9 atoms): 18 s (75 k-points, spin-polarised) and 22 s (200 k-points) on 4 vCPUs (Intel Xeon).", "r²SCAN+rVV10 relaxation (9 atoms, 75 k-points, 6 steps): 19 s on 4 vCPUs (Intel Xeon).", "r²SCAN+rVV10 single point with band energies, 2 runs (9 atoms, 75 k-points): 18 s (bands at 11 k-points) and 23 s (bands at 42 k-points) on 4 vCPUs (Intel Xeon).", "Together these used 7.3 vCPU-minutes."]}}